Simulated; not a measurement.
{"formula": "Mg6CrN5", "space_group": "P6_3/mcm", "property": "band gap and magnetic moments under pressure", "method": {"name": "r²SCAN, from cells of slightly less and more volume with the shape and atoms relaxed, at 0 K", "program": "dft", "known_error": "In our tests of r²SCAN on nine mostly stiff crystals without moments, the gap's dE/d ln V was on average 1.0 eV from the measured one and its dE/dP 7 meV per GPa, though a soft crystal's error per GPa can be many times that, and those tests say nothing of a magnet's slopes."}, "notes": ["The remaining notes are on the crystal's structure and ground state.", "r²SCAN can choose the wrong magnetic order, or give one to a crystal that really has none."], "caution": "Some of these results are doubtful; see the notes after them.", "structure": {"cell": {"a": 5.609, "c": 10.882}, "sites": [["Mg", "12k", 0.4082, 0, 0.1155], ["Cr", "2a", 0, 0, 0.25], ["N", "4d", "1/3", "2/3", 0], ["N", "6g", 0.6886, 0, 0.25]], "relaxed_in": "r²SCAN", "starting_structure": "a guess, made by putting other elements into a known structure and scaling its cell"}, "values": {"gap_slope_with_pressure_meV_per_GPa": -2.7, "gap_slope_with_log_volume_eV": 0.29, "least_direct_gap_slope_with_log_volume_eV": 0.15, "log_moment_slope_with_log_volume": 0.27, "hydrostatic_bulk_modulus_GPa": 108}, "ground_state": {"method": "r²SCAN", "program": "dft", "energy_above_hull_meV_per_atom": 127, "band_gap_eV": 1.0, "magnetic_order": "antiferromagnetic"}, "notes_on_the_results": {"notes": ["With 2% less and more volume (steps of 0.02 in ln V), and the shape and atoms relaxed, in the same magnetic order, the pressure changes by +2.26 and −2.08 GPa, which is a bulk modulus of 108 GPa. Each 1% of volume changes a by 0.32% and c by 0.35%.", "The r²SCAN gap changes by −7 meV when squeezed and by +5 meV when stretched, so dE/d ln V is 0.29 eV and dE/dP is −2.7 meV per GPa.", "The least direct gap changes by −3 meV when squeezed and by +3 meV when stretched, so its dE/d ln V is 0.15 eV and its dE/dP is −1.4 meV per GPa.", "The integral of the spin density's size, which is 0.11 μB per atom, changes by −0.52% when squeezed and by +0.55% when stretched, so d ln m/d ln V is 0.27.", "In this method a strain lowers the structure's energy, so it is mechanically unstable, and these results are for it with its symmetry kept.", "A slope of under 1 eV in the volume is within the method's error, so even its sign is unsure.", "The remaining notes are on the crystal's structure and ground state.", "A distortion to a lower symmetry shifts atoms by up to 0.07 Å, which is averaged out in the structure that is given.", "Without a U, the gap in r²SCAN of a compound with moments on an open d shell can be several times too narrow."]}, "run_times": {"this_property": ["r²SCAN relaxation in a fixed cell, 6 runs (24 atoms, 144 k-points, spin-polarised): from 34 s (2 steps) to 3.4 min (8 steps) on 16 vCPUs (AMD EPYC), summing to 7.8 min.", "r²SCAN single point with band energies, 3 runs (24 atoms, 144 k-points, spin-polarised): from 33 s (bands at 55 k-points) to 33 s (bands at 53 k-points) on 16 vCPUs (AMD EPYC), summing to 99 s.", "Together these used 2.5 vCPU-hours."]}}